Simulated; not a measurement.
{"formula": "Hf6PdIn2", "space_group": "P-62m", "property": "relaxed structure and formation energy", "method": {"name": "r²SCAN", "program": "dft", "known_error": "On alloys and other crystals with few anions or none in our tests, it missed measured formation enthalpies by 0.05 eV per atom and volumes by 1.5% on average. Its competing phases and elements may have used any of our builds. Put on one zero, their energies agreed within 0.13 meV per atom in nine of ten, but about one magnetic run in fifty ended in another state."}, "notes": ["A learned potential took the relaxation's first steps, and DFT finished it. No distortion of lower symmetry was looked for, except any that an order of spins or orbitals brings, so the crystal may be unstable against one.", "The values with spin–orbit coupling rest on a further run, with no atom moved. All the others leave it out.", "The hull is built from a list of measured and predicted phases of these elements, in the same method. Most of those were relaxed by a learned potential and then loosely by DFT, which in a few left the potential's cell as it was.", "In our tests the cohesive energies of 22 transition metals missed by 0.4 eV per atom on average, and a compound carries its elements' errors in proportion.", "The states at the Fermi level are averaged over about 0.1 eV.", "A label such as Hf1 counts that element's sites, in the structure's order.", "The formation energy is relative to hcp Hf, fcc Pd (ferromagnetic in r²SCAN, unlike the real metal; the moments lower that metal by about 10 meV per Pd atom) and tetragonal In.", "Our list of phases has no other structure of this formula, so none was compared."], "structure": {"cell": {"a": 8.087, "c": 3.39}, "sites": [["Hf", "3f", 0.3932, 0, 0], ["Hf", "3g", 0.7407, 0, 0.5], ["Pd", "1a", 0, 0, 0], ["In", "2d", "1/3", "2/3", 0.5]], "relaxed_in": "r²SCAN", "before_relaxation": {"source": "a guess, made by putting other elements into a known structure and scaling its cell", "space_group": "P-62m", "cell": {"a": 8.098, "c": 3.416}, "sites": [["Hf", "3f", 0.3989, 0, 0], ["Hf", "3g", 0.733, 0, 0.5], ["Pd", "1a", 0, 0, 0], ["In", "2d", "1/3", "2/3", 0.5]]}}, "values": {"formation_energy_eV_per_atom": -0.301, "energy_above_hull_meV_per_atom": 17, "cohesive_energy_eV_per_atom": 5.53, "band_gap_eV": 0.0, "states_at_fermi_level_per_eV_per_atom": 0.71, "unenhanced_sommerfeld_coefficient_mJ_per_K2_per_mol_of_atoms": 1.68, "density_g_per_cm3": 12.17, "volume_Å3_per_atom": 21.33, "magnetic_order": "none", "formation_energy_with_spin_orbit_eV_per_atom": -0.305, "band_gap_with_spin_orbit_eV": 0.0, "states_at_fermi_level_with_spin_orbit_per_eV_per_atom": 0.71, "dimensions_of_bonding": 3, "is_polar": false, "nearest_neighbours_Å": {"Hf–Pd": 2.7, "Hf–In": 3.01}, "neighbours": {"Hf1": "4 In at 3.01 Å, 1 Pd at 3.18 Å and 8 Hf (4 at 3.27, 2 at 3.28 and 2 at 3.39 Å)", "Hf2": "2 Pd at 2.70 Å (78° apart), 2 In at 3.04 Å and 10 Hf at 3.27 to 3.63 Å", "Pd": "9 Hf (6 at 2.70 and 3 at 3.18 Å)", "In": "9 Hf (6 at 3.01 and 3 at 3.04 Å) and 2 In at 3.39 Å"}, "shortest_distances_of_other_pairs_Å": {"Pd–Pd": 3.39}, "lowest_mixture_of_other_formulas": [{"formula": "Hf2In", "space_group": "I4/mmm", "share_of_atoms": 0.556, "formation_energy_eV_per_atom": -0.22, "structure_is_by_analogy": true}, {"formula": "Hf8Pd3In", "space_group": "P4/mmm", "share_of_atoms": 0.444, "formation_energy_eV_per_atom": -0.441, "structure_is_by_analogy": true}], "energy_above_that_mixture_meV_per_atom": 17}, "notes_on_the_results": {"notes": ["No lower state came from starting with parallel or opposed spins."]}, "run_times": {"relaxation_and_ground_state": ["The learned potential PET-MAD, first guess at the structure, which DFT may not use (9 atoms): 12 s on 4 vCPUs (AMD EPYC).", "r²SCAN single point, 16 runs (9 atoms): from 24 s to 99 s (both of those: 275 k-points, spin-polarised, light settings) on 4 vCPUs, summing to 14 min.", "r²SCAN single point, 4 runs (18 atoms, spin-polarised, light settings): from 34 s (198 k-points) to 2.1 min (216 k-points) on 16 vCPUs, summing to 4.3 min.", "r²SCAN relaxation (9 atoms, 275 k-points, 5 steps): 59 s on 4 vCPUs (Intel Xeon).", "r²SCAN single point with band energies (9 atoms, 300 k-points, bands at 118 k-points): 30 s on 16 vCPUs (Intel Xeon).", "r²SCAN single point with density of states (9 atoms, 144 k-points, 1,152-point k-mesh for the density of states): 60 s on 4 vCPUs (Intel Xeon).", "r²SCAN+SOC single point with density of states (9 atoms, 144 k-points, 1,152-point k-mesh for the density of states): 76 s on 16 vCPUs (Intel Xeon).", "Together these used 2.7 vCPU-hours."]}}